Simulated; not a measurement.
{"formula": "Cs2AgBiCl6", "space_group": "Fm-3m", "property": "electric field gradients and quadrupole couplings", "method": {"name": "r²SCAN+rVV10", "program": "dft", "known_error": "In our tests on 74 crystals, 83 quadrupole couplings of various elements lay typically 10% from the measured ones, and within 25% four times in five, though small ones can be far off."}, "notes": ["The gradients are for atoms at rest. Vzz is the tensor's principal value of largest size. A coupling is the size of eQVzz/h, for the isotope's tabulated quadrupole moment Q (Stone, IAEA, INDC(NDS)-0833, 2021).", "Spin–orbit coupling is left out, which can move the gradients at and beside Bi. In our tests it moved some heavy elements' by next to nothing, and Bi's in Bi₂Se₃ by over half.", "The remaining notes are on the crystal's structure and ground state.", "r²SCAN+rVV10 puts Cu's and Ag's filled d levels too high, so such a compound's gap is typically 1 to 2 eV too narrow, and can close.", "With spin–orbit coupling a gap in r²SCAN+rVV10 is usually too narrow, so it needn't be nearer the real one than the gap without."], "values": {"sites": {"Cs": {"Vzz_1e21_V_per_m2": 0.0}, "Ag": {"Vzz_1e21_V_per_m2": 0.0}, "Bi": {"Vzz_1e21_V_per_m2": 0.0}, "Cl": {"Vzz_1e21_V_per_m2": 11.7, "asymmetry": 0.0, "Vzz_axis": "along ⟨100⟩ (along its bonds to Ag and Bi)", "isotope": "35Cl", "quadrupole_coupling_size_MHz": 23.2, "highest_NQR_line_MHz": 11.6}}}, "structure": {"cell": {"a": 10.719}, "sites": [["Cs", "8c", 0.25, 0.25, 0.25], ["Ag", "4a", 0, 0, 0], ["Bi", "4b", 0.5, 0.5, 0.5], ["Cl", "24e", 0.2486, 0, 0]], "relaxed_in": "r²SCAN+rVV10", "starting_structure": "a measured one from the Crystallography Open Database"}, "ground_state": {"method": "r²SCAN+rVV10", "program": "dft", "energy_above_hull_meV_per_atom": 0, "magnetic_order": "none"}, "notes_on_the_results": {"notes": ["Among the atoms of Cl, Vzz lies along 3 different directions.", "By Löwdin's projections, Cl's p orbital along the axis of Vzz holds 1.70 electrons, and the two across it 1.89 each on average. These counts move charge from anions to cations, so they compare only between sites with like neighbours, and to about 0.03 electron. In our tests an imbalance of under 0.2 electron followed the gradient poorly."]}, "run_times": {"this_property": ["r²SCAN+rVV10 single point with electric field gradients (10 atoms, 5×5×5 k-mesh): 11 s on 4 vCPUs (AMD EPYC).", "r²SCAN+rVV10 single point (10 atoms, 5×5×5 k-mesh): 14 s on 4 vCPUs (AMD EPYC).", "Together these used 1.7 vCPU-minutes."]}}